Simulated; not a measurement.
{"formula": "CaY3Pd4", "space_group": "P4/mmm", "property": "optical response and colour of a metal", "method": {"name": "r²SCAN", "program": "dft", "known_error": "In our tests on 21 metals, its reflectance near 633 nm missed the measured one by 4 percentage points in the median, but by 19 to 28 in copper, TiN and AuAl₂, and in an earlier test by 38 in VN."}, "notes": ["The spectrum is that of independent particles, without local fields or spin–orbit coupling. The free electrons' damping isn't calculated, but taken as 0.1 eV. The transitions between bands are smeared by 0.1 eV, and their lifetimes, which would smooth peaks and dips, are left out.", "A reflectance is a flat surface's at normal incidence, and the colour is that of its mirror reflection in daylight. They and ε are means over polarisations. The film is free-standing and has that mean ε, and the sunlight is AM1.5G. The sphere is far smaller than the wavelength, and a value for a range is a mean over photon energy.", "The lowest plasmon is taken as the first energy at which ε₁ rises through zero with an ε₂ under 2, or under 5 if that zero is sharp. The strongest peak of energy loss can lie far higher. Over 8 eV ε₁ often grazes zero, so the plasmon can be many eV wide, and another zero could have counted. Its energy hasn't been tested against measurement."], "values": {"unscreened_plasma_energy_of_free_electrons_eV": 5.77, "least_unscreened_plasma_energy_over_polarisations_eV": 5.71, "polarisation_of_plasmon_and_onset": "none, as they are those of the mean ε", "lowest_plasmon_eV": 10.24, "interband_onset_eV": null, "reflectance_percent": {"450 nm": 36, "550 nm": 52, "633 nm": 65, "650 nm": 66}, "permittivity_at_633_nm": {"ε1": -8.2, "ε2": 8.6}, "interband_ε2": {"0.5 eV": 19, "0.75 eV": 6.9, "1 eV": 10, "1.25 eV": 16, "1.5 eV": 15, "2 eV": 7.5, "3 eV": 5.6, "5 eV": 8.9}, "plasmonic_quality_−ε1/ε2_at_633_nm": 0.96, "colour_CIELAB": {"L*": 78, "a*": 5, "b*": 18, "C*": 19}, "sunlight_absorbed_by_an_opaque_piece_percent": 38, "daylight_through_a_10_nm_film_percent": 50, "width_of_hyperbolic_range_eV": 0.0, "absorption_of_a_small_sphere_in_water_um2_per_um3": {"400 to 700 nm": 34, "700 to 1350 nm": 6.9}, "mean_interband_ε2_from_800_to_2500_nm": 12}, "structure": {"cell": {"a": 4.953, "c": 6.986}, "sites": [["Ca", "1a", 0, 0, 0], ["Y", "1b", 0, 0, 0.5], ["Y", "1c", 0.5, 0.5, 0], ["Y", "1d", 0.5, 0.5, 0.5], ["Pd", "4i", 0, 0.5, 0.2598]], "relaxed_in": "r²SCAN", "starting_structure": "a calculated one from the Alexandria database"}, "ground_state": {"method": "r²SCAN", "program": "dft", "energy_above_hull_meV_per_atom": 22, "magnetic_order": "none"}, "notes_on_the_results": {"notes": ["The free electrons' plasma energy is 5.77 eV (5.8 across c and 5.7 along c). The mean ε₁ first rises through zero at 2.99 eV, but with an ε₂ of 5.7 that is too damped to count as a plasmon. The lowest zero that is sharp, or has little loss, is the plasmon at 10.24 eV.", "Up to 8 eV, the mean ε₂ of the transitions between bands has local peaks of 17 at 1.3 eV and 9.4 at 5.1 eV. It is already over 1 at 0.3 eV, the lowest energy that is looked at, so no onset is given. A clear window, in which it stays under 1 just above the plasmon, is looked for only where the plasmon lies under 5 eV.", "Between 0.5 and 5 eV, a small sphere of it in water absorbs with its most prominent peak at 2.52 eV, where its cross-section for each volume is 41 μm² per μm³ and ε is −1.8 + 5.9i. The sphere's plasmon needs ε₁ near −3.5 and a small ε₂.", "From 5.09 eV to 5.32 eV, ε₁ is negative for one polarisation and positive for another, and that is the widest of several such stretches. But to count as hyperbolic it has to be larger in size than ε₂ in both, and no such range is 0.05 eV wide. Within that stretch it comes nearest at 5.20 eV, where ε is 1.4 + 10i across c and −0.50 + 8.2i along c."]}, "run_times": {"this_property": ["r²SCAN single point with independent-particle optics (8 atoms, 360 k-points, 180-point k-mesh for the optics, 149 bands, k·p interpolation between the k-points): 73 s on 4 vCPUs (AMD EPYC)."]}}